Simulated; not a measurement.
{"formula": "Hf3Mn2Cu", "space_group": "P4/mmm", "property": "orbital make-up of the electronic states", "method": {"name": "r²SCAN, with Löwdin's projections of the states", "program": "our DFT code", "known_error": "In our tests on 61 crystals, our DFT code and VASP agreed within 0.05 eV on a centre and 1 point on a share nine times in ten, but another choice of orbitals often changes a share by 10 to 60% of itself, and typically moves a centre by 0.1 eV, or by 0.3 for an early metal's d and 0.7 for a metal's p."}, "notes": ["Our DFT code projects the states on free atoms' orbitals, made orthogonal by Löwdin's method, and our own script averages over energy, so counts and shares are approximate.", "A shell's centre is the mean energy of the middle 80% of its filled states, over all its element's atoms, and its marks are the means around their 10% and 90% points. Its count includes its share of the bonds, so a formally empty shell has one too.", "Energies are from the Fermi level, and states are counted down to −12 eV, or −17 for Hf 5d. A shell may have gaps between its marks, so its centre is a mean and needn't be a level. Weight in a distant band can pull a mark far out, and the centre too.", "Densities of states are of both spins, and are converged to about 5%, except beside narrow peaks and in dips. Those at the Fermi level are averaged over about 0.1 eV, so beside a steep edge they take in its tail.", "The rest of the states lies in shells that aren't named, such as most elements' outer s, or in no orbital, as between the atoms. Most metals' empty p shells aren't projected on, so their neighbours' counts and shares take in part of that weight.", "These states are calculated without spin–orbit coupling, which would split Hf 5d.", "The remaining notes are on the crystal's structure and ground state.", "r²SCAN can give a metal moments that are too large, or that the real one lacks, and can choose the wrong order.", "r²SCAN's large moments on Mn made several metals' volumes over 5% too large in our tests."], "values": {"filled_shells": {"Hf 5d": {"electrons_per_atom": 3.2, "centre_eV": -2.12, "lower_mark_eV": -4.3, "upper_mark_eV": -0.4}, "Mn 3d": {"electrons_per_atom": 5.6, "centre_eV": -2.56, "lower_mark_eV": -3.7, "upper_mark_eV": -0.7}, "Cu 3d": {"electrons_per_atom": 9.6, "centre_eV": -3.58, "lower_mark_eV": -4.3, "upper_mark_eV": -2.6}}, "states_at_the_fermi_level_per_eV_per_atom": 0.9, "mean_states_per_eV_per_atom_in_ranges_from_the_fermi_level": {"−1.5 to 0 eV": 0.84, "−0.3 to 0 eV": 0.91, "0 to 0.3 eV": 0.97, "0 to 1.5 eV": 0.86}, "shares_at_the_fermi_level_percent": {"Hf 5d": 42, "Mn 3d": 35, "Cu 3d": 2, "the rest": 21}, "states_at_the_fermi_level_per_eV_per_atom_of_its_element": {"Hf 5d": 0.75, "Mn 3d": 0.96, "Cu 3d": 0.12}}, "structure": {"cell": {"a": 3.193, "c": 10.336}, "sites": [["Hf", "1a", 0, 0, 0], ["Hf", "2g", 0, 0, 0.3395], ["Mn", "2h", 0.5, 0.5, 0.1729], ["Cu", "1d", 0.5, 0.5, 0.5]], "relaxed_in": "r²SCAN", "starting_structure": "a calculated one from the Alexandria database"}, "ground_state": {"method": "r²SCAN", "program": "our DFT code", "energy_above_hull_meV_per_atom": 111, "magnetic_order": "ferromagnetic"}, "notes_on_the_results": {"notes": ["Within 1.5 eV of the Fermi level the density of states, per eV and atom and averaged over about 0.1 eV, is highest (1.02) at −0.85 eV. Within 1.5 eV of the Fermi level it is lowest (0.57) at +1.40 eV."]}, "run_times": {"this_property": ["Our DFT code, r²SCAN single point with density of states (6 atoms, 484 k-points, 3,087-point k-mesh for the density of states, spin-polarised): 50 s on 16 vCPUs (AMD EPYC)."]}}